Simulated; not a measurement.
{"formula": "SrCu2Sn2", "space_group": "C2/m", "property": "surface energy and work function", "of": {"face": "(1 0 0)", "terminations": ["Sn, with Cu at 1.01 Å beneath it as cut", "Sr, with Sn at 1.57 Å beneath it as cut"]}, "method": {"name": "r²SCAN on a slab", "program": "dft", "known_error": "In our r²SCAN tests, work functions were 0.2 eV too low on average and up to 0.7 (37 faces of 16 crystals), and five elements' mean surface energies within 21% of measurement; compounds' are untested."}, "notes": ["The surface stress is rough: in our test on one face of a metal, it went from 0.8 to 1.9 N/m with the mesh and the thickness.", "The cut breaks 19.2 Sr–Sn (3.50 to 3.71 Å), 14.4 Sr–Cu (3.19 to 3.36 Å) and 4.8 Sn–Sn (3.16 Å) bonds per nm², for the two new faces together.", "The slab's two sides differ, so its energy and stress are their means, and any pair of numbers is in the order of the terminations.", "The slab is bare and stoichiometric. A learned potential (PET-OMat) chose its cut and starting positions, from which r²SCAN relaxed it, with its middle held. A reconstruction may have been missed, and no other thickness was tried.", "The values leave out spin–orbit coupling."], "caution": "The crystal's structure or ground state is in some doubt; see the notes after the results.", "structure": {"cell": {"a": 11.261, "b": 4.305, "c": 4.846, "beta": 107.93}, "sites": [["Sr", "2a", 0, 0, 0], ["Cu", "4i", 0.2592, 0, 0.862], ["Sn", "4i", 0.3533, 0, 0.4262]], "relaxed_in": "r²SCAN", "starting_structure": "a calculated one from the Materials Project", "slab": {"atoms": 15, "thickness_A": 16.1, "surface_cell": {"a": 4.3, "b": 4.85, "gamma": 90.0}}}, "values": {"mean_surface_energy_J_per_m2": 0.8, "work_function_eV": [4.43, 2.14], "mean_tensile_surface_stress_averaged_over_directions_N_per_m": -0.4, "outer_atoms_move_out_from_slab_middle_A": [{"Sn": -0.22}, {"Sr": -0.3}]}, "ground_state": {"method": "r²SCAN", "program": "dft", "energy_above_hull_meV_per_atom": 0, "magnetic_order": "none"}, "notes_on_the_results": {"notes": ["Another cut of this face gives 0.8 J/m².", "The remaining notes are on the crystal's structure and ground state.", "Learned potentials relaxed some other structures of this formula and put them higher, and DFT didn't calculate them, so one may still be lower."]}, "run_times": {"this_property": ["The learned potential PET-OMat, first guess at the structure, which DFT may not use (5 atoms): 8 s on 4 vCPUs (Intel Xeon).", "The learned potential PET-OMat, screening and relaxations of candidate slabs, 3 runs (at most 112 atoms): from 32 s (1 face) to 1.9 min (12 faces) on 16 vCPUs, summing to 3.0 min.", "r²SCAN relaxation in a fixed cell, 4 runs (cell with vacuum): from 25 s (15 atoms, 81 k-points, 5 steps) to 67 s (30 atoms, 36 k-points, 4 steps) on 16 vCPUs (AMD EPYC), summing to 2.8 min.", "r²SCAN single point, 2 runs (30 atoms, cell with vacuum): 5 s (81 k-points) and 5 s (78 k-points) on one H100 GPU.", "r²SCAN single point, 2 runs: 87 s (10 atoms, 1,053 k-points) and 2.5 min (5 atoms, 1,872 k-points) on 4 vCPUs (Intel Xeon).", "r²SCAN single point, 4 runs: from 18 s (5 atoms, 2,028 k-points) to 48 s (15 atoms, 156 k-points, cell with vacuum) on 16 vCPUs (AMD EPYC), summing to 1.8 min.", "Together these used 2.3 vCPU-hours and 9 s of an H100.", "These runs were for 4 cuts of its faces together."]}}